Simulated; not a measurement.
{"formula": "MgB2", "space_group": "P6/mmm", "property": "relaxed structure and ground state", "method": {"name": "r²SCANh", "program": "dft", "in_general": "The crystal is relaxed with density functional theory in a plane-wave PAW code, using r²SCANh, a hybrid of r²SCAN with a tenth of exact exchange, with spin. DFT starts from a learned potential's guess (PET-MAD or PET-OMat) where that lies near the starting structure, and from the starting structure too where the guess goes far. A few collinear magnetic orders are tried wherever a moment survives, and the relaxation keeps the starting symmetry unless such an order lowers it. All this is at 0 K, for perfectly ordered crystals, without zero-point energy, spin–orbit coupling, a Hubbard U or long-range dispersion forces. Here r²SCAN relaxes each crystal first and searches its magnetic orders. r²SCANh then relaxes it again on a coarser k-mesh, and its energy is corrected to the usual mesh by the change that r²SCAN shows between the two. That leaves an error of about 2 meV per atom in an insulator, and up to 20 in a metal. Where both functionals give a crystal no moments and a gap of over 0.15 eV, and r²SCAN shows that the coarser mesh displaces its structure, that is corrected in the same way."}, "notes": ["r²SCANh began from r²SCAN's result, and ran on a coarser k-mesh. Its energy is corrected to the usual mesh by the change that r²SCAN shows between the two, which in a metal leaves it uncertain by 5 to 20 meV per atom."], "structure": {"cell": {"a": 3.074, "c": 3.487}, "sites": [["Mg", "1a", 0, 0, 0], ["B", "2d", "1/3", "2/3", 0.5]], "relaxed_in": "r²SCANh", "starting_structure": "a measured one from the Crystallography Open Database", "before_relaxation": {"space_group": "P6/mmm", "cell": {"a": 3.085, "c": 3.523}, "sites": [["Mg", "1a", 0, 0, 0], ["B", "2d", "1/3", "2/3", 0.5]]}}, "values": {"volume_Å3_per_atom": 9.51, "density_g_per_cm3": 2.67, "formation_energy_eV_per_atom": -0.166, "band_gap_eV": 0.0, "magnetic_order": "none"}, "measured": ["Measured at an unlisted temperature: a = 3.085 Å and c = 3.523 Å (J. Appl. Chem. USSR, engl. trans. 44, 970, 1971; COD 1000026). The relaxed volume is 1.7% smaller."], "notes_on_the_results": {"notes": ["Relaxed MgB₂: space group P6/mmm, 3 atoms in the primitive cell, 9.51 Å³ per atom, 2.67 g/cm³", "Neighbours: Mg has 12 B at 2.49 Å and 6 Mg at 3.07 Å. B has 3 B at 1.77 Å and 6 Mg at 2.49 Å.", "Formation energy: −0.166 eV per atom, from hcp Mg (space group P6_3/mmc) and α-rhombohedral B (space group R-3m).", "Magnetism: no moments.", "r²SCAN had relaxed the crystal to 9.55 Å³ per atom.", "Band gap (r²SCANh): none, so it is a metal."]}, "run_times": {"this_calculation": ["r²SCAN single point, 5 runs (3 atoms): from 1 s (1,440 k-points, light settings) to 4 s (9,196 k-points) on 4 vCPUs (Intel Xeon), summing to 10 s.", "r²SCAN relaxation (3 atoms, 1,584 k-points, 5 steps): 4 s on 4 vCPUs (Intel Xeon).", "r²SCAN relaxation (3 atoms, 9,196 k-points, 5 steps): 31 s on 16 vCPUs (Intel Xeon).", "r²SCANh relaxation (3 atoms, 900 k-points, 4 steps): 26 s on 16 vCPUs (Intel Xeon).", "Together these used 16 vCPU-minutes."]}}